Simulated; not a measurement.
{"formula": "Li2Y2PaSe6", "space_group": "C2/m", "property": "magnetic ordering temperature, exchange couplings and magnons", "method": {"name": "r²SCAN+rVV10 fit to collinear orders' energies, with a classical Monte Carlo", "program": "The DFT code and UppASD 6.0.2", "known_error": "Our tests had too few crystals with such spins to give its error."}, "notes": ["These values belong to the calculated collinear order, which may well not be the real one, and another order would have others.", "The couplings are from the energies of collinear orders, with the relaxed crystal held. 10 runs were made, in cells of up to 22 atoms. The k-meshes have 32 to 45 points.", "The Curie–Weiss temperature is much rougher than an ordering temperature, and can have the wrong sign where couplings compete.", "With the same couplings, quantum spins S would have mean-field and Curie–Weiss temperatures (S + 1)/S times as large as these classical ones.", "The remaining notes are on the crystal's structure and ground state.", "Few compounds of Pa have been made, so a missing competing phase is likelier than usual.", "A partly filled 5f shell has several states in r²SCAN, and a calculation can end in one that is up to 0.1 eV per atom above the lowest, with another gap and another ranking of the magnetic orders.", "r²SCAN puts the filled 5f levels of protactinium too high and the empty ones too low, so the real gap may be much wider than r²SCAN's.", "With spin–orbit coupling a gap in r²SCAN+rVV10 is usually too narrow, so it needn't be nearer the real one than the gap without.", "r²SCAN+rVV10 can choose the wrong magnetic order, or give one to a crystal that really has none."], "caution": "The crystal's structure or ground state is in some doubt; see the notes after the results.", "values": {"curie_temperature_K": null}, "structure": {"cell": {"a": 7.098, "b": 12.267, "c": 6.821, "beta": 110.24}, "sites": [["Li", "4g", 0, 0.1692, 0], ["Y", "4h", 0, 0.3348, 0.5], ["Pa", "2c", 0, 0, 0.5], ["Se", "4i", 0.2459, 0, 0.2482], ["Se", "8j", 0.2475, 0.1684, 0.7511]], "relaxed_in": "r²SCAN+rVV10", "starting_structure": "a calculated one from the Alexandria database"}, "ground_state": {"method": "r²SCAN+rVV10", "program": "dft", "energy_above_hull_meV_per_atom": 31, "magnetic_order": "ferromagnetic", "kind_of_order_is_decided_in_this_method": false}, "notes_on_the_results": {"notes": ["Because of the f moments of Pa, none of the figures below is given as a value.", "They are fitted to E = −Σ J e·e over pairs of unit vectors, so a positive J favours parallel spins. There are 5 couplings, out to 8.9 Å, which take in those of longer bonds. They have as many terms as there are energies, so nothing tests the fit. The spins are Pa 1.0 μB, by the orders' net moments. Spin–orbit coupling is left out, and the functional describes the f moments of Pa badly, so what follows may be far from the truth.", "The chief couplings in meV, each with the first atom's number of such neighbours: Pa–Pa +0.12 (2 at 6.82 Å), +0.59 (4 at 7.09 Å), +0.55 (2 at 7.09 Å), −0.04 (2 at 7.96 Å), 0.00 (4 at 8.94 Å).", "All of one atom's couplings add up to: Pa +3.61 meV.", "In the model this order is stable against every small turn, so no spiral, canting or other order lies lower.", "In a classical Monte Carlo (UppASD) it orders at 9.0 K, against 14 K in mean field. The Curie–Weiss temperature is +14 K for these classical spins.", "Magnons, by UppASD's linear spin-wave theory without anisotropy: their band is 11 meV wide, and the stiffness D of ħω = Dq² is 36 meV Å², the geometric mean of three principal values that run from 6.0 to 88. That is an exchange stiffness A of 0.05 pJ/m.", "The remaining notes are on the crystal's structure and ground state.", "The ground state's moments on protactinium are the spins alone, without the orbital moments that spin–orbit coupling brings. The real moments on protactinium, and their order, may be quite different, or they may vanish.", "The magnetic order is undecided, since the lowest states are too close to rank with confidence.", "The gap depends on the order: in r²SCAN+rVV10 and on the same k-points, another state, with opposed spins and no net moment, has a gap that is 0.05 eV wider."]}, "run_times": {"this_property": ["r²SCAN+rVV10 single point, 10 runs (22 atoms, spin-polarised): from 13 s (45 k-points) to 36 s (32 k-points) on 16 vCPUs (Intel Xeon), summing to 4.3 min.", "UppASD, classical Heisenberg Monte Carlo temperature scan with the model's ground state and spin waves (1 spin and 7 couplings per cell, supercells of some thousands of spins): 20 s on 16 vCPUs (AMD EPYC).", "Together these used 75 vCPU-minutes."]}}